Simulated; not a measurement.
{"formula": "La2PdAl", "space_group": "R3m", "property": "electric field gradients and quadrupole couplings", "method": {"name": "r²SCAN", "program": "our DFT code", "known_error": "In our tests on 74 crystals, 83 quadrupole couplings of various elements lay typically 10% from the measured ones, and within 25% four times in five, though small ones can be far off."}, "notes": ["The gradients are for atoms at rest. Vzz is the tensor's principal value of largest size. A coupling is the size of eQVzz/h, for the isotope's tabulated quadrupole moment Q (Stone, IAEA, INDC(NDS)-0833, 2021). A site's number counts its element's sites in the structure's order.", "The gradient at Pd is what is left of large parts that cancel. In our repeats of gradients over 0.3 × 10²¹ V/m² that passed our other checks, our DFT code's and VASP's sizes differed by over a quarter at 3 of 36 sites of Pd and 12 of 55 of Pt."], "caution": "Some of these results are doubtful; see the notes after them.", "structure": {"cell": {"a": 4.628, "c": 16.4}, "sites": [["La", "3a", 0, 0, 0], ["La", "3a", 0, 0, 0.2101], ["Pd", "3a", 0, 0, 0.4317], ["Al", "3a", 0, 0, 0.7752]], "relaxed_in": "r²SCAN", "starting_structure": "a calculated one from the Alexandria database"}, "values": {"sites": {"La1": {"Vzz_1e21_V_per_m2": 5.84, "asymmetry": 0.0, "isotope": "139La", "quadrupole_coupling_size_MHz": 29.1, "highest_NQR_line_MHz": 6.24}, "La2": {"Vzz_1e21_V_per_m2": 7.15, "asymmetry": 0.0, "isotope": "139La", "quadrupole_coupling_size_MHz": 35.6, "highest_NQR_line_MHz": 7.63}, "Pd": {"Vzz_1e21_V_per_m2": 9.84, "asymmetry": 0.0, "isotope": "105Pd", "quadrupole_coupling_size_MHz": 157, "highest_NQR_line_MHz": 47.1}, "Al": {"Vzz_1e21_V_per_m2": 1.97, "asymmetry": 0.0, "Vzz_axis": "along c", "isotope": "27Al", "quadrupole_coupling_size_MHz": 6.97, "highest_NQR_line_MHz": 2.09}}}, "ground_state": {"method": "r²SCAN", "program": "our DFT code", "energy_above_hull_meV_per_atom": 91, "magnetic_order": "none"}, "notes_on_the_results": {"notes": ["By Löwdin's projections, Al's p orbital along the axis of Vzz holds 0.73 electrons, and the two across it 0.79 each on average. These counts move charge from anions to cations, so they compare only between sites with like neighbours, and to about 0.03 electron. In our tests an imbalance of under 0.2 electron followed the gradient poorly.", "At La1, La2 and Pd, a coarser mesh of k-points may change the gradient by up to a quarter, or by 0.04 × 10²¹ V/m² where it is small."]}, "run_times": {"this_property": ["Our DFT code, r²SCAN single point with electric field gradients, 2 runs (4 atoms): 8 s (4,500 k-points) and 16 s (12,348 k-points) on 16 vCPUs (AMD EPYC).", "Our DFT code, r²SCAN single point (4 atoms, 1,960 k-points): 53 s on 4 vCPUs (Intel Xeon).", "Together these used 9.9 vCPU-minutes."]}}